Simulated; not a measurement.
{"formula": "YBiO2S", "space_group": "P2_1/m", "property": "band gap under pressure", "method": {"name": "r²SCAN, from cells of slightly less and more volume with the shape and atoms relaxed, at 0 K", "program": "dft", "known_error": "In our tests of r²SCAN on nine mostly stiff crystals without moments, the gap's dE/d ln V was on average 1.0 eV from the measured one and its dE/dP 7 meV per GPa, though a soft crystal's error per GPa can be many times that."}, "notes": ["The slopes leave out spin–orbit coupling, which can change them.", "The remaining notes are on the crystal's structure and ground state.", "Without spin–orbit coupling, the gap in r²SCAN of a compound of Pb, Bi or Po can be far wider than the real one, as it is in PbTe and Bi₂Te₃.", "With spin–orbit coupling a gap in r²SCAN is usually too narrow, so it needn't be nearer the real one than the gap without."], "caution": "Some of these results are doubtful; see the notes after them.", "structure": {"cell": {"a": 6.327, "b": 3.95, "c": 7.644, "beta": 105.76}, "sites": [["Y", "2e", 0.1957, 0.25, 0.4294], ["Bi", "2e", 0.1942, 0.25, 0.9095], ["O", "2e", 0.982, 0.25, 0.6301], ["O", "2e", 0.9947, 0.25, 0.119], ["S", "2e", 0.5609, 0.25, 0.3005]], "relaxed_in": "r²SCAN", "starting_structure": "a calculated one from the Alexandria database"}, "values": {"gap_slope_with_pressure_meV_per_GPa": null, "gap_slope_with_log_volume_eV": null, "least_direct_gap_slope_with_log_volume_eV": null, "hydrostatic_bulk_modulus_GPa": 86.1}, "ground_state": {"method": "r²SCAN", "program": "dft", "energy_above_hull_meV_per_atom": 50, "band_gap_eV": 2.5, "band_gap_with_spin_orbit_eV": 2.23, "magnetic_order": "none"}, "notes_on_the_results": {"notes": ["With 2% less and more volume (steps of 0.02 in ln V), and the shape and atoms relaxed, the pressure changes by +1.82 and −1.63 GPa, which is a bulk modulus of 86.1 GPa. Each 1% of volume changes a by 0.42%, b by 0.24% and c by 0.28%, and the angles too.", "The r²SCAN gap changes by −58 meV when squeezed and by +47 meV when stretched. Those make no single slope. The squeezed side alone gives a dE/d ln V of 2.91 eV and the stretched side 2.35, and neither counts as a result.", "The least direct gap changes by −4 meV when squeezed and by −8 meV when stretched. Those make no single slope. The squeezed side alone gives a dE/d ln V of 0.21 eV and the stretched side −0.39, and neither counts as a result."]}, "run_times": {"this_property": ["r²SCAN relaxation in a fixed cell, 7 runs (10 atoms, 200 k-points): from 11 s (6 steps) to 34 s (5 steps) on 16 vCPUs, summing to 2.4 min.", "r²SCAN single point with band energies, 3 runs (10 atoms, 50 k-points, bands at 62 k-points): 12 to 13 s each on 4 vCPUs (Intel Xeon), summing to 37 s.", "Together these used 41 vCPU-minutes."]}}